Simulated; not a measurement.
{"film": "amorphous TeO₂", "guest": "Zr", "method": "Plane-wave PAW DFT in our DFT code, at Γ, in fixed periodic cells with one added atom of the guest. Many starts were proposed by a learned potential, and r²SCAN found every structure here, with a cutoff of 330 eV, coarse grids and a held total spin. Energies are single points at those structures, with a free spin and the program's search for lower electronic states, in r²SCAN, r²SCAN+rVV10 and PBEsol at 570 eV, and in HSE06 and DD-PBE0 at 510 eV. (The cutoffs are smooth, and the program's warnings quote their upper ends, 10% higher.) Another method may prefer another site, spin or path than r²SCAN's. DD-PBE0 is PBE0 with 1/ε∞ of exact exchange, here 0.22. A full shell with a wide gap was tested for a magnetic state only in r²SCAN. There is no spin–orbit coupling, and no thermal or zero-point term. A cell's highest filled and lowest empty Kohn–Sham levels are given where they lie at the guest, shifted for its images, which can put them outside the gap.", "cells": "The film is modelled by 6 periodic cells, with no surface, which were chosen from 8 for a low energy and a wide gap. First the learned potential PET-MAD-S 1.6 quenched them from the melt at a median rate of about 50 K/ps, with springs to keep hot anions from pairing. r²SCAN, in an earlier build of our DFT code, then aged each by keeping whichever of over 100 local disturbances lowered it, and r²SCAN+rVV10 relaxed it to zero stress. This record uses 2 of them.", "check_against_measurements": "We found no measured energy of solution or charge level to check these against. Ten ions' bonds in silica, two silicate glasses and As₂Se₃ were a mean of 3.7% from those in X-ray absorption, and mostly too long, which missed our mark of 3%. The measured ions have compensating charges nearby, which these lack, and six are in a glass of another composition.", "known_errors": "Cells scatter by a median 0.14 eV, and in 10 trials another seed's first search moved the stablest energy by a mean of 0.15 eV (each about 6% of a typical one), and at worst by 0.65 eV. In cells four times as large, 9 energies at charge +1 moved by a mean of 0.02 eV (about 1%), 16 at +2 by 0.10 eV (2%), and 10 at higher charges by 0.25 eV (5%), and at worst by 0.53 eV. About a tenth of charged sites have a potential that is centred away from the guest, and can be further off. VASP's r²SCAN, at the same structures, differed from 21 energies of solution by a mean of 0.04 eV (1.5%). A search twice as hard found a site over 0.1 eV lower for 16 of 81 charges, and ended that much higher for 3. Real films have rarer and deeper sites, and other defects, than a few small cells do, and their density may differ.", "film_alone": {"atoms_in_a_cell": {"O": 68, "Te": 34}, "density_g_per_cm3": 5.61, "r²SCAN_permittivity_at_Γ_as_a_median_of_three_cells": {"static": 24.56, "optical": 4.49}, "gap_at_Γ_eV": {"r²SCAN": 3.12, "r²SCAN+rVV10": 3.09, "PBEsol": 2.74, "HSE06": 3.91, "DD-PBE0": 4.42}}, "definitions": "An energy of solution is that of moving one atom from its own crystal (hcp Zr, relaxed in each semilocal method on a dense mesh), or from the vacuum, to the lowest site found in a cell. Any electrons go to or from the middle of that method's gap. A real contact sets another Fermi level, and each eV higher adds the charge × 1 eV, so a negative energy needn't mean that the metal dissolves. A charge is the whole cell's, and needn't be the guest's oxidation state. Its images are corrected by Kumagai and Oba's scheme. Charges from 0 to +4 were tried. A learned potential relaxed over 100 starts in a cell, in its voids and its bonds, and at each charge r²SCAN relaxed the lowest few and some others. In cell 1 r²SCAN also started from low sites found there for Ru and Sn. In cell 2 r²SCAN also started from low sites found there for Hf, Mn and Mg. The guest replaces no atom, so a slow reaction with the film could end lower. A charge has values only if r²SCAN leaves no loose electron, hole or spin in the film in at least half of the cells, though the film's own bonds may take up or give a pair of electrons. A level under 0 or over the gap lies in a band. Two of the film's atoms count as bonded up to 0.33 Å over their covalent radii's sum, unless both are Si, Ge, B or P and they share two or more N, O or C neighbours. A bond is listed as broken or made only if their distance also changes by over 0.5 Å, and a metal's contacts with metals, Si or Ge aren't listed.", "stablest_charge_at_mid-gap": {"r²SCAN": "+4", "r²SCAN+rVV10": "+4", "PBEsol": "+4", "HSE06": "+4", "DD-PBE0": "+4"}, "its_mean_energy_of_solution_eV": {"from_its_crystal": {"r²SCAN": -6.94, "r²SCAN+rVV10": -7.14, "PBEsol": -6.57}, "from_the_free_atom": {"r²SCAN": -12.61, "r²SCAN+rVV10": -13.1, "PBEsol": -13.36, "HSE06": -13.01, "DD-PBE0": -12.96}}, "references'_moments_μB": {"the_free_atom": 4.0}, "mean_charge_levels_over_the_valence_edge_eV": {"r²SCAN": {"+4/+2": 1.66, "+2/0": 1.92}, "r²SCAN+rVV10": {"+4/+2": 1.64, "+2/0": 1.9}, "PBEsol": {"+4/+2": 1.48, "+2/0": 1.72}, "HSE06": {"+4/+2": 2.18, "+2/0": 2.44}, "DD-PBE0": {"+4/+2": 2.42, "+2/0": 2.69}}, "methods_agree_on": {"the_stablest_charge": true, "the_sign_from_its_crystal": true, "the_sign_from_the_free_atom": true}, "by_charge": {"0": {"mean_from_its_crystal_eV": {"r²SCAN": -6.04, "r²SCAN+rVV10": -6.24, "PBEsol": -5.65}, "mean_from_the_free_atom_eV": {"r²SCAN": -11.71, "r²SCAN+rVV10": -12.2, "PBEsol": -12.44, "HSE06": -11.56, "DD-PBE0": -11.57}, "r²SCAN_lowest_sites": {"cell 1": {"from_its_crystal_eV": -6.1, "film's_bonds_changed": {"broken": {"Te–O": 29}, "made": {"Te–O": 28}}, "neighbours_Å": "O 2.04, O 2.12, O 2.12, O 2.15, O 2.15, O 2.22", "guest's_Bader_charge_e": 2.62, "cell's_moment_μB": 0, "atoms_within_3.6_Å_of_the_guest_xyz": "O 0.96 0.08 1.80; O 1.52 -1.38 -0.51; O 1.50 1.43 -0.43; O -1.19 1.76 0.33; O -1.67 -0.52 1.25; O -0.79 0.11 -2.08; Te -1.61 -1.68 -1.79; Te -2.63 1.08 1.50; Te 3.30 0.86 -0.17; Te 0.29 -0.16 3.55"}, "cell 2": {"from_its_crystal_eV": -5.97, "film's_bonds_changed": {"broken": {"Te–O": 7}, "made": {"Te–O": 1, "Te–Te": 1}}, "neighbours_Å": "O 2.01, O 2.08, O 2.13, O 2.17, O 2.17, O 2.21, Te 3.08", "guest's_Bader_charge_e": 2.64, "cell's_moment_μB": 0, "highest_filled_level": {"over_the_film's_valence_edge_eV": 0.73, "share_on_the_guest": 0.02}, "atoms_within_3.6_Å_of_the_guest_xyz": "O 1.17 1.58 0.41; O 0.17 -0.66 -1.96; O -1.57 -1.43 0.18; O 1.82 -1.17 0.01; O 0.23 -0.81 2.00; O -1.32 1.35 1.14; Te -1.42 1.90 -1.97; Te -1.04 -2.17 2.32; Te -0.51 2.24 2.54; Te 2.17 -2.23 1.53; Te 3.10 1.46 0.52"}}}, "+2": {"mean_from_its_crystal_eV": {"r²SCAN": -6.75, "r²SCAN+rVV10": -6.95, "PBEsol": -6.35}, "mean_from_the_free_atom_eV": {"r²SCAN": -12.42, "r²SCAN+rVV10": -12.91, "PBEsol": -13.14, "HSE06": -12.54, "DD-PBE0": -12.53}, "r²SCAN_lowest_sites": {"cell 1": {"from_its_crystal_eV": -6.89, "charge_correction_in_that_eV": 0.14, "film's_bonds_changed": {"broken": {"Te–O": 27}, "made": {"Te–O": 24}}, "neighbours_Å": "O 2.06, O 2.13, O 2.18, O 2.19, O 2.20, O 2.30, O 2.32", "guest's_Bader_charge_e": 2.61, "cell's_moment_μB": 0, "atoms_within_3.6_Å_of_the_guest_xyz": "O 0.93 0.26 1.82; O -1.19 1.75 0.28; O 1.93 -0.87 -0.51; O -0.05 -2.16 0.32; O 1.42 1.61 -0.49; O -1.70 -0.40 1.50; O -0.60 0.05 -2.25; Te -2.04 -1.28 -1.58; Te 3.09 0.77 -0.44; Te -2.56 1.27 1.55; Te 1.66 -2.92 0.20; Te 0.20 -0.12 3.51"}, "cell 2": {"from_its_crystal_eV": -6.62, "charge_correction_in_that_eV": 0.19, "film's_bonds_changed": {"broken": {"Te–O": 7}, "made": {"Te–O": 3}}, "neighbours_Å": "O 1.95, O 1.99, O 2.12, O 2.15, O 2.22, O 2.42", "guest's_Bader_charge_e": 2.69, "cell's_moment_μB": 0, "atoms_within_3.6_Å_of_the_guest_xyz": "O -0.33 -1.79 -0.70; O -1.92 0.33 0.42; O 0.18 1.08 -1.81; O 0.48 -0.38 2.05; O 1.02 1.87 0.65; O 2.29 -0.77 0.11; Te 2.19 0.33 2.42; Te 2.10 2.84 -0.53"}}}, "+4": {"mean_from_its_crystal_eV": {"r²SCAN": -6.94, "r²SCAN+rVV10": -7.14, "PBEsol": -6.57}, "mean_from_the_free_atom_eV": {"r²SCAN": -12.61, "r²SCAN+rVV10": -13.1, "PBEsol": -13.36, "HSE06": -13.01, "DD-PBE0": -12.96}, "r²SCAN_lowest_sites": {"cell 1": {"from_its_crystal_eV": -7.1, "charge_correction_in_that_eV": 0.8, "film's_bonds_changed": {"broken": {"Te–O": 28}, "made": {"Te–O": 23}}, "neighbours_Å": "O 2.03, O 2.15, O 2.16, O 2.17, O 2.19, O 2.23, O 2.23", "guest's_Bader_charge_e": 2.73, "cell's_moment_μB": 0, "atoms_within_3.6_Å_of_the_guest_xyz": "O 1.08 0.22 1.70; O 1.47 1.42 -0.64; O -1.60 -0.24 1.43; O 1.55 -1.42 -0.56; O -1.00 1.92 0.31; O -1.04 -1.95 -0.25; O -0.93 0.01 -2.03; Te -1.73 -1.72 -1.98; Te -2.39 1.47 1.53; Te 3.25 0.98 -0.24; Te 0.39 -0.03 3.45"}, "cell 2": {"from_its_crystal_eV": -6.78, "charge_correction_in_that_eV": 0.63, "film's_bonds_changed": {"broken": {"Te–O": 8}, "made": {"Te–O": 6}}, "neighbours_Å": "O 2.04, O 2.08, O 2.10, O 2.12, O 2.13, O 2.17", "guest's_Bader_charge_e": 2.72, "cell's_moment_μB": 0, "atoms_within_3.6_Å_of_the_guest_xyz": "O -1.94 -0.01 0.63; O 0.89 1.78 0.62; O 1.88 -0.84 -0.40; O 0.50 -0.48 2.00; O -0.11 1.12 -1.81; O -0.95 -1.68 -0.99; Te -2.79 -1.41 -0.40; Te 2.14 0.36 2.41; Te 1.56 2.92 -0.72"}}}}, "charges_with_no_value": {"+1": "In r²SCAN much of the spin lies in the film, away from the guest, in most or all of the cells.", "+3": "In r²SCAN much of the spin lies in the film, away from the guest, in most or all of the cells."}, "run_times": ["the guest's starting places, by geometry alone, 2 runs: 5 s each on 4 vCPUs (AMD EPYC 9755).", "relaxations with a learned potential, and not DFT, 20 runs (103 atoms): 7 to 23 s each on one shared H100.", "relaxations at each charge, in r²SCAN at the searches' cutoff, in our DFT code, 2 runs (103 atoms): 130 to 139 s each on one H100.", "relaxations at each charge, in r²SCAN at the searches' cutoff, in our DFT code, 8 runs (103 atoms): 231 to 2,311 s each on 4 vCPUs (AMD EPYC 9755).", "relaxations of the film with the guest taken out, in r²SCAN at the searches' cutoff, in our DFT code, 6 runs (102 atoms): 564 to 1,418 s each on 4 vCPUs (AMD EPYC 9755).", "single points in r²SCAN, with the search for lower states, in our DFT code, 6 runs (102 atoms): 136 to 258 s each on 8 vCPUs (AMD EPYC 9755).", "single points in r²SCAN, then r²SCAN+rVV10, then PBEsol, with the search for lower states, in our DFT code, 8 runs (102 to 103 atoms): 82 to 410 s each on 8 vCPUs (AMD EPYC, AMD EPYC 9755).", "single points in HSE06, then DD-PBE0, with the search for lower states, in our DFT code, 2 runs (102 atoms): 13 to 18 s each on one H200.", "single points in HSE06, then DD-PBE0, with the search for lower states, in our DFT code, 5 runs (103 atoms): 15 to 34 s each on one H100.", "single points in HSE06, then DD-PBE0, with the search for lower states, in our DFT code (103 atoms): 1,251 s on 16 vCPUs (AMD EPYC 9755).", "the free atom in r²SCAN, in our DFT code (1 atoms): 1,480 s on 8 vCPUs (AMD EPYC 9755).", "the free atom in r²SCAN+rVV10, in our DFT code (1 atoms): 1,393 s on 8 vCPUs (AMD EPYC 9755).", "the free atom in PBEsol, in our DFT code (1 atoms): 1,204 s on 8 vCPUs (AMD EPYC 9755).", "the free atom in HSE06, in our DFT code (1 atoms): 2,988 s on 8 vCPUs (AMD EPYC 9755).", "the free atom in DD-PBE0, in our DFT code (1 atoms): 2,156 s on 8 vCPUs (AMD EPYC 9755).", "the guest's own crystal, relaxed in r²SCAN, in our DFT code (2 atoms): 22 s on 8 vCPUs (AMD EPYC 9755).", "the guest's own crystal, relaxed in r²SCAN+rVV10, in our DFT code (2 atoms): 23 s on 8 vCPUs (AMD EPYC 9755).", "the guest's own crystal, relaxed in PBEsol, in our DFT code (2 atoms): 19 s on 8 vCPUs (AMD EPYC 9755)."]}